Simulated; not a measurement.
{"formula": "Rb3Sc3NpS8", "space_group": "R-3m", "property": "electric field gradients and quadrupole couplings", "method": {"name": "r²SCAN+rVV10", "program": "dft", "known_error": "In our tests on 74 crystals, none a known magnet or with a U, 83 quadrupole couplings lay typically 10% from the measured ones, but small ones can be far off, and in four salts with nearly degenerate d orbitals Fe's Mössbauer splittings were mostly 1.6 to 3 times too large."}, "notes": ["The gradients are for atoms at rest. Vzz is the tensor's principal value of largest size. A coupling is the size of eQVzz/h, for the isotope's tabulated quadrupole moment Q (Stone, IAEA, INDC(NDS)-0833, 2021). A site's number counts its element's sites in the structure's order.", "Spin–orbit coupling is left out, which can move the gradients at and beside Np. In our tests it moved some heavy elements' by next to nothing, and Bi's in Bi₂Se₃ by over half.", "The gradients are those of the magnetic state, whose order, uneven filling of the orbitals or slight distortion can give a site a gradient or an asymmetry that the structure's symmetry forbids. Where it makes a site's atoms differ, the largest is given. An NQR line leaves out the hyperfine field of that order, which would split it.", "The remaining notes are on the crystal's structure and ground state.", "A partly filled 5f shell has several states in r²SCAN, and a calculation can end in one that is up to 0.1 eV per atom above the lowest, with another gap and another ranking of the magnetic orders.", "The ground state's moments on neptunium are the spins alone, without the orbital moments that spin–orbit coupling brings. The real moments on neptunium, and their order, may be quite different, or they may vanish.", "r²SCAN puts the filled 5f levels of neptunium too high and the empty ones too low, so the real gap may be much wider than r²SCAN's.", "r²SCAN+rVV10 can choose the wrong magnetic order, or give one to a crystal that really has none."], "caution": "Some of these results are doubtful; see the notes after them.", "structure": {"cell": {"a": 7.652, "c": 23.073}, "sites": [["Rb", "9d", 0.5, 0, 0.5], ["Sc", "9e", 0.5, 0, 0], ["Np", "3a", 0, 0, 0], ["S", "6c", 0, 0, 0.2728], ["S", "18h", 0.1618, 0.8382, 0.6043]], "relaxed_in": "r²SCAN+rVV10", "starting_structure": "a calculated one from the Alexandria database"}, "values": {"sites": {"Rb": {"Vzz_1e21_V_per_m2": -7.44, "asymmetry": 0.65, "isotope": "87Rb", "quadrupole_coupling_size_MHz": 24.0, "highest_NQR_line_MHz": 12.8}, "Sc": {"Vzz_1e21_V_per_m2": 0.46, "asymmetry": 0.93, "Vzz_axis": "at 50° to its shortest bond (to S)", "isotope": "45Sc", "quadrupole_coupling_size_MHz": 2.44, "highest_NQR_line_MHz": 0.475}, "Np": {"Vzz_1e21_V_per_m2": null}, "S1": {"Vzz_1e21_V_per_m2": -0.57, "asymmetry": 0.0, "isotope": "33S", "quadrupole_coupling_size_MHz": 0.953, "highest_NQR_line_MHz": 0.477}, "S2": {"Vzz_1e21_V_per_m2": -1.68, "asymmetry": 0.73, "isotope": "33S", "quadrupole_coupling_size_MHz": 2.83, "highest_NQR_line_MHz": 1.53}}}, "ground_state": {"method": "r²SCAN+rVV10", "program": "dft", "energy_above_hull_meV_per_atom": 12, "magnetic_order": "antiferromagnetic"}, "notes_on_the_results": {"notes": ["In 10²¹ V/m², Vzz comes out as −0.42 (asymmetry 0.36) at Np. That isn't given as a value, since the f shell may be partly filled, and this calculation can't be relied on for which of its orbitals are filled.", "Where the asymmetry is near 1, Vzz's sign and axis say little."]}, "run_times": {"this_property": ["r²SCAN+rVV10 single point with electric field gradients (30 atoms, 64 k-points, spin-polarised): 3.1 min on 16 vCPUs (Intel Xeon)."]}}